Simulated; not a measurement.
{"formula": "NiWO4", "space_group": "P2/c", "property": "the electronic and static permittivities, Born charges and optical vibrations at Γ", "method": {"name": "the dielectric response, starting from the crystal as relaxed in BLYP", "program": "our DFT code", "run_in": "BLYP", "as_run": ["Our DFT code calculated the response to a field and the vibrations at Γ by perturbation theory in BLYP, for the relaxed crystal, in its magnetic order."], "by_quantity": ["birefringence: BLYP, of the electrons alone, at long wavelengths; in size", "refractive index: BLYP, of the electrons alone, at long wavelengths"], "in_general": "Perturbation theory gives the electronic permittivity and, except in most magnets, the Born charges. Where it can't take the ground state's functional, another stands in. Harmonic vibrations give the ions' part. Against measurements, r²SCAN's electronic permittivity was typically 5% off (HSE06's 2%), at worst 31% high or 66% low, and the top frequency 3%. Across 120 crystals, r²SCAN's static permittivity was typically 4% off below 20, and 21% above. Our DFT code gives the electrons' response and force constants. A repeat uses VASP. Our own scripts take slopes where runs give only forces or Berry phases, impose symmetry and sum rules, find the modes, and apply Gonze and Lee's formulas.", "caveats": ["In our tests r²SCAN's ε∞ was 7% above measurement in GaAs, but 29% in Cu₂O, whose band edge has d states."]}, "notes": ["Our DFT code calculated the response to a field and the vibrations at Γ by perturbation theory in BLYP, for the relaxed crystal, in its magnetic order."], "caution": "Some of these results are doubtful; see the notes after them.", "structure": {"cell": {"a": 4.667, "b": 5.785, "c": 5.008, "beta": 90.18}, "sites": [["Ni", "2e", 0, 0.1555, 0.25], ["W", "2f", 0.5, 0.6786, 0.25], ["O", "4g", 0.2411, 0.1245, 0.5964], ["O", "4g", 0.2819, 0.3896, 0.0675]], "relaxed_in": "BLYP", "starting_structure": "a measured one from the Crystallography Open Database"}, "values": {"electronic_permittivity": 7.96, "static_permittivity": 20.7, "refractive_index": 2.821, "birefringence": 0.188, "lowest_optical_vibration_at_Γ_in_cm⁻¹": 87, "highest_vibration_at_Γ_without_the_longitudinal_shift_in_cm⁻¹": 801, "highest_vibration_at_Γ_with_the_longitudinal_shift_in_cm⁻¹": 802}, "notes_on_the_results": {"notes": ["Electronic permittivity ε∞, with the ions held: 7.51 along b, and from 7.79 to 8.58 in the plane of a and c, with a mean of 7.96. Well below the gap and above the vibrations, the mean gives a refractive index of 2.821, and the birefringence is 0.188. In BLYP, whose gaps are usually too narrow, the least direct gap is only 1.28 eV, so the index and the figures that follow from it may be too large. In our tests r²SCAN's ε∞ was 7% above measurement in GaAs, but 29% in Cu₂O, whose band edge has d states.", "Born charges in e, as means over directions: Ni +2.56 (principal values +2.23, +2.43 and +3.03), W +6.85 (principal values +5.94, +6.54 and +8.08), O1 −2.22 (principal values −4.43, −1.42 and −0.82), O2 −2.48 (principal values −3.99, −2.49 and −0.97).", "Static permittivity, with the ions free and the cell held: 18.0 along b, and from 18.8 to 25.4 in the plane of a and c, with a mean of 20.7. Of the 12.8 that the ions add to the mean, 2.19 comes from the vibration at 248 cm⁻¹ (kinetic energy 84% O and 11% W), 2.06 from that at 262 cm⁻¹ (70% O and 29% Ni) and 1.74 from that at 306 cm⁻¹ (82% O and 18% W). The lowest vibration that adds 0.1 or more is at 168 cm⁻¹ (50% Ni, 26% W and 24% O), and adds 0.56. The polar vibrations' mean frequency, weighted by what each adds and taken over inverse squares, is 263 cm⁻¹.", "Optical vibrations at Γ, without the longitudinal shift, run from 87 to 801 cm⁻¹, and number 33. The lowest one's kinetic energy is 87% W, and the highest one's 97% O. With the field that a long polar wave brings, the highest frequency in any direction is 802 cm⁻¹."], "on_the_method": {"caveats": ["In BLYP, whose gaps are usually too narrow, the least direct gap is only 1.28 eV, so the index and the figures that follow from it may be too large."]}}, "run_times": {"this_calculation": ["Our DFT code, BLYP DFPT Γ-point phonons, permittivity and Born charges with their ground state (24 atoms, 90 k-points, 480-point k-mesh for the field's response in a reduced basis, spin-polarised): 47 min on 16 vCPUs (AMD EPYC)."]}}